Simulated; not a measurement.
{"formula": "VB", "space_group": "I4_1/amd", "property": "electric field gradients and quadrupole couplings", "method": {"name": "r²SCAN", "program": "dft", "known_error": "In our tests on 74 crystals, 83 quadrupole couplings of various elements lay typically 10% from the measured ones, and within 25% four times in five, though small ones can be far off."}, "notes": ["The gradients are for atoms at rest. Vzz is the tensor's principal value of largest size. A coupling is the size of eQVzz/h, for the isotope's tabulated quadrupole moment Q (Stone, IAEA, INDC(NDS)-0833, 2021)."], "caution": "Some of these results are doubtful; see the notes after them.", "structure": {"origin_choice": 2, "cell": {"a": 2.988, "c": 16.054}, "sites": [["V", "8e", 0, 0.25, 0.0743], ["B", "8e", 0, 0.25, 0.2189]], "relaxed_in": "r²SCAN", "starting_structure": "a guess, made by putting other elements into another crystal's structure, and relaxing or resizing it with learned potentials"}, "values": {"sites": {"V": {"Vzz_1e21_V_per_m2": -1.0, "asymmetry": 0.74, "isotope": "51V", "quadrupole_coupling_size_MHz": 1.26, "highest_NQR_line_MHz": 0.253}, "B": {"Vzz_1e21_V_per_m2": 0.13, "asymmetry": 0.22, "Vzz_axis": "at right angles to c", "isotope": "11B", "quadrupole_coupling_size_MHz": 0.131, "highest_NQR_line_MHz": 0.066}}}, "ground_state": {"method": "r²SCAN", "program": "dft", "energy_above_hull_meV_per_atom": 11, "magnetic_order": "none"}, "notes_on_the_results": {"notes": ["By Löwdin's projections, B's p orbital along the axis of Vzz holds 0.85 electrons, and the two across it 0.95 each on average. These counts move charge from anions to cations, so they compare only between sites with like neighbours, and to about 0.03 electron. In our tests an imbalance of under 0.2 electron followed the gradient poorly.", "At V, a coarser mesh of k-points may change the gradient by up to a quarter, or by 0.04 × 10²¹ V/m² where it is small.", "The remaining notes are on the crystal's structure and ground state.", "The crystal lies 11 meV per atom above another structure of this formula, a measured one (COD 2107291) in space group Cmcm."]}, "run_times": {"this_property": ["r²SCAN single point with electric field gradients (8 atoms, 6,561 k-points): 7 s on 16 vCPUs (AMD EPYC).", "r²SCAN single point with electric field gradients (8 atoms, 2,700 k-points): 11 s on 4 vCPUs (AMD EPYC).", "r²SCAN single point (8 atoms, 1,152 k-points): 10 s on 4 vCPUs (AMD EPYC).", "Together these used 3.3 vCPU-minutes."]}}